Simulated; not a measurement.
{"material": "amorphous Hf₂Si₂O₅N₂", "defect": "Hf in place of Si", "method": "These results are calculated by density functional theory, in the hybrid HSE06 unless a key names another functional. The film is modelled by 6 periodic cells, with no surface, which were chosen from 12 for a low energy, a wide gap and few dangling bonds. First the learned potential PET-MAD-S 1.6 quenched them from the melt at about 70 K/ps, with springs to keep hot anions from pairing. r²SCAN then aged each by keeping whichever of over 100 local disturbances lowered it, and r²SCAN+rVV10 relaxed it to zero stress. Plain r²SCAN then relaxed its atoms once more. Each site is a random Si atom of a cell. The film only relaxes about the defect, and isn't melted or annealed with it, so an impurity that was there during growth may be bonded otherwise. Our plane-wave PAW DFT code relaxed each charge at fixed volume and spin, first in r²SCAN (500 eV) from distorted starts and from the neighbouring charges' structures, and then in HSE06 (450 eV) from the best of those, at Γ. Spin–orbit coupling and zero-point motion are left out. Charged cells have Kumagai and Oba's correction, and vertical levels that of Gake et al., both in our own code, with the film's dielectric constants from perturbation theory in r²SCAN, at Γ in one to three of its cells.", "known_error": "In our tests, mostly on vacancies, H and main-group guests in oxides and nitrides, a site's thermodynamic level in HSE06 moved by 0.05 eV in VASP at the same structures (root mean square), by 0.2 in a cell four times as large, and by 0.2 with 60% more starts, which moved a mean of six sites by 0.1. Most hardly moved, and a few by 1 eV or more. Those starts moved HSE06's vertical levels by 0.4 eV, and formation energies in both HSE06 and r²SCAN by 0.2, apart from two sites in Si₃N₄. Where we compared them, HSE06's gaps of such cells lay from about 1.5 eV under measured ones (SiO₂ and AlN) to about 1 over (Nb₂O₅), so whether a level near an edge is in a real film's gap isn't settled.", "check_against_measurements": "We found no measured level of an identified defect in an amorphous nitride. In HSE06, eleven vertical levels in amorphous oxides were 0.9 eV from measured absorption, photoemission and detrapping energies (root mean square), which misses our bar of 0.6, though an absorption also has the attraction that these leave out. The error in a change was 1.2 eV, against 2.1 for predicting none. HSE06's thermodynamic levels in two silicate glasses failed against redox potentials in melts: under 80% of pairs were in order, and changes were worse than predicting none. A melt compensates each charge and these cells don't, and the errors follow the defect's charge, by about 1 eV for each unit.", "definitions": "A level is the Fermi level at which two relaxed charges are equal in energy, whatever barrier lies between them. A vertical level keeps the atoms of its first charge, and has no attraction between electron and hole. Each method's edges are its own highest filled and lowest empty levels of the same cell with nothing added. They can be tail states, and they and the film's own traps can lie on the miscoordinated atoms that a fast quench leaves. U is the level at which a charge gains an electron less that at which it loses one. It is given only at sites where every carrier is on or beside the defect, and the spin on the Hf changes in both steps with no bond between anions made or broken, so its mean needn't be the difference of the mean levels. A carrier counts as spread if under about half of it lies in a sphere of 15 atoms' volume. So small a cell can't hold a shallow, hydrogen-like state. A state with no unpaired electron is spin-restricted. Each method has its own state of each charge, which is the lowest that it found, except that one with a spread carrier has to be 0.7 eV lower to count, and one with a carrier trapped elsewhere 0.5 eV. Charges that weren't tried can be lower, as the film itself can trap further carriers. A bond is any contact within 0.45 Å of the covalent radii's sum that no third atom bridges at over 80°. Formation energies have the Fermi level at the method's own valence edge, and exchange atoms with hcp Hf and Si. They leave out what the glass itself gained, where undoing the defect shows a gain. If the Hf held all the change, its formal valence would be the charge plus 4.", "charges_tried": ["+1", "0", "−1"], "sites": 6, "levels": [{"charges": "+1/0", "above_valence_edge_in_hse06_ev": {"mean": 0.66, "standard_deviation": 0.18, "sites": 6}, "below_conduction_edge_in_hse06_ev": {"mean": 3.72, "standard_deviation": 0.2, "sites": 6}, "above_valence_edge_by_site_in_hse06_ev": [0.87, 0.55, 0.9, 0.6, 0.62, 0.43], "above_valence_edge_where_all_carriers_are_on_or_beside_the_defect_in_hse06_ev": {"mean": 0.63, "standard_deviation": 0.22, "sites": 3}, "above_valence_edge_in_r2scan_ev": {"mean": 0.13, "standard_deviation": 0.19, "sites": 6}, "notes_on_hse06": ["At 3 of the 6 sites the spin changes on the atoms beside the Hf, and hardly on the Hf itself.", "At 3 of the 6 sites a carrier lies mainly on the film's atoms beyond the defect's first neighbours at charge +1, in a trap that the film has anyway or that the defect made."]}, {"charges": "0/−1", "above_valence_edge_in_hse06_ev": {"mean": 3.82, "standard_deviation": 0.29, "sites": 6}, "below_conduction_edge_in_hse06_ev": {"mean": 0.57, "standard_deviation": 0.28, "sites": 6}, "above_valence_edge_by_site_in_hse06_ev": [3.81, 3.58, 3.41, 3.87, 4.1, 4.15], "above_valence_edge_where_all_carriers_are_on_or_beside_the_defect_in_hse06_ev": {"mean": 3.77, "standard_deviation": 0.34, "sites": 3}, "above_valence_edge_in_r2scan_ev": {"mean": 3.13, "standard_deviation": 0.29, "sites": 6}, "notes_on_hse06": ["At 3 of the 6 sites a carrier lies mainly on the film's atoms beyond the defect's first neighbours at charge −1, in a trap that the film has anyway or that the defect made."]}], "vertical_levels": [{"from_charge": "+1", "to_charge": "0", "above_valence_edge_in_hse06_ev": {"mean": 1.89, "standard_deviation": 0.1, "sites": 3}, "below_conduction_edge_in_hse06_ev": {"mean": 2.52, "standard_deviation": 0.22, "sites": 3}, "above_valence_edge_by_site_in_hse06_ev": [1.9, null, null, 1.78, null, 1.98], "notes_on_hse06": ["At 3 of the 6 sites there is no value, as a carrier lay away from the defect, the orbital nearest the gap wasn't the defect's, the changed state wasn't found on it, or a calculation failed. The mean leaves such sites out."]}, {"from_charge": "0", "to_charge": "+1", "above_valence_edge_in_hse06_ev": {"mean": -0.08, "sites": 1}, "below_conduction_edge_in_hse06_ev": {"mean": 4.71, "sites": 1}, "above_valence_edge_by_site_in_hse06_ev": [-0.08, null, null, null, null, null], "notes_on_hse06": ["At 1 of the 6 sites it lies within the valence band.", "At 5 of the 6 sites there is no value, as a carrier lay away from the defect, the orbital nearest the gap wasn't the defect's, the changed state wasn't found on it, or a calculation failed. The mean leaves such sites out."]}, {"from_charge": "−1", "to_charge": "0", "above_valence_edge_in_hse06_ev": {"mean": 2.38, "standard_deviation": 0.75, "sites": 3}, "below_conduction_edge_in_hse06_ev": {"mean": 2.14, "standard_deviation": 0.6, "sites": 3}, "above_valence_edge_by_site_in_hse06_ev": [2.39, null, 1.62, null, 3.12, null], "notes_on_hse06": ["At 3 of the 6 sites there is no value, as a carrier lay away from the defect, the orbital nearest the gap wasn't the defect's, the changed state wasn't found on it, or a calculation failed. The mean leaves such sites out."]}], "states_in_hse06": [{"charge": "+1", "sites_by_where_its_carriers_lie": {"on or beside the defect": 3, "some trapped elsewhere in the film": 3}, "sites_where_it_is_the_lowest_of_the_charges_tried_somewhere_in_the_gap": 6, "sites_by_unpaired_electrons": {"1": 6}, "sites_by_element_with_most_spin": {"N": 6}, "the_guests_spin_and_bonds_are_of": "the 3 of these sites with no carrier elsewhere", "spin_on_the_added_Hf_where_the_state_has_unpaired_electrons": {"mean": -0.01, "standard_deviation": 0.01, "sites": 3}, "bonds_of_the_added_Hf": {"O": {"mean_number": 3.7, "mean_length_angstrom": 2.13}, "N": {"mean_number": 1.7, "mean_length_angstrom": 2.11}}, "formation_energy_in_r2scan_ev": {"mean": -0.82, "standard_deviation": 0.28, "sites": 6}}, {"charge": "0", "sites_where_it_is_the_lowest_of_the_charges_tried_somewhere_in_the_gap": 6, "sites_by_unpaired_electrons": {"0": 6}, "bonds_of_the_added_Hf": {"O": {"mean_number": 3.5, "mean_length_angstrom": 2.14}, "N": {"mean_number": 1.8, "mean_length_angstrom": 2.13}}, "formation_energy_in_r2scan_ev": {"mean": -0.69, "standard_deviation": 0.37, "sites": 6}}, {"charge": "−1", "sites_by_where_its_carriers_lie": {"on or beside the defect": 3, "some trapped elsewhere in the film": 3}, "sites_where_it_is_the_lowest_of_the_charges_tried_somewhere_in_the_gap": 6, "sites_by_unpaired_electrons": {"1": 6}, "sites_by_element_with_most_spin": {"Hf": 6}, "the_guests_spin_and_bonds_are_of": "the 3 of these sites with no carrier elsewhere", "spin_on_the_added_Hf_where_the_state_has_unpaired_electrons": {"mean": 0.39, "standard_deviation": 0.14, "sites": 3}, "bonds_of_the_added_Hf": {"O": {"mean_number": 2.7, "mean_length_angstrom": 2.04}, "N": {"mean_number": 1.7, "mean_length_angstrom": 2.15}}, "formation_energy_in_r2scan_ev": {"mean": 2.44, "standard_deviation": 0.19, "sites": 6}}], "film": {"cells": 6, "atoms_in_a_cell": {"Hf": 20, "N": 20, "O": 50, "Si": 20}, "atoms_of_all_its_cells_by_number_of_bonds_in_r2scan": {"Hf": {"4": 2, "5": 24, "6": 61, "7": 29, "8": 3, "9": 1}, "N": {"3": 69, "4": 50, "5": 1}, "O": {"2": 114, "3": 172, "4": 14}, "Si": {"4": 116, "5": 4}}, "density_in_r2scan_rvv10_g_per_cm3": 6.23, "static_dielectric_constant_in_r2scan": 11.96, "electronic_dielectric_constant_in_r2scan": 3.82, "gap_in_hse06_ev": 4.39, "gap_in_r2scan_ev": 3.43, "cells_found_to_trap_one_hole_stably_with_nothing_added_in_hse06": "6 of 6", "level_of_that_hole_above_valence_edge_in_hse06_ev": {"mean": 0.72, "standard_deviation": 0.17, "sites": 6}, "cells_found_to_trap_one_electron_stably_with_nothing_added_in_hse06": "6 of 6", "level_of_that_electron_above_valence_edge_in_hse06_ev": {"mean": 3.81, "standard_deviation": 0.25, "sites": 6}}, "run_times": ["a batch of r²SCAN relaxations in our DFT code, 87 runs (110 atoms): 11 to 650 s each on 16 vCPUs (AMD EPYC).", "a batch of HSE06 relaxations in our DFT code, 31 runs (110 atoms): 49 to 1,368 s each on 16 vCPUs (AMD EPYC).", "a batch of HSE06 single points in our DFT code, 5 runs (110 atoms): 46 to 196 s each on 16 vCPUs (AMD EPYC)."]}